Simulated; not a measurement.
{"formula": "Na3TbDy2O6", "space_group": "C2/m", "property": "relaxed structure and formation energy", "method": {"name": "r²SCAN", "program": "our DFT code", "known_error": "On compounds of trivalent lanthanides with 4f in the core in our tests, it missed measured volumes by 1.5% and five formation enthalpies by 0.1 eV per atom on average. Its competing phases and elements may have used any of our builds. Put on one zero, their energies agreed within 0.13 meV per atom in nine of ten, but about one magnetic run in fifty ended in another state."}, "notes": ["A learned potential took the relaxation's first steps, and DFT finished it. No distortion of lower symmetry was looked for, except any that an order of spins or orbitals brings, so the crystal may be unstable against one.", "The hull is built from a list of measured and predicted phases of these elements, in the same method. Most of those were relaxed by a learned potential and then loosely by DFT, which in a few left the potential's cell as it was.", "A label such as Na1 counts that element's sites, in the structure's order.", "The formation energy is relative to bcc Na, hcp Tb (taken without spin, though weak 5d moments would lower that metal by about 20 meV per atom in r²SCAN with 4f frozen), hcp Dy (taken without spin, though weak 5d moments would lower that metal by about 20 meV per atom in r²SCAN with 4f frozen) and O₂ molecules.", "Our list of phases has no other structure of this formula, so none was compared.", "Tb and Dy are calculated as trivalent, with their 4f electrons held in the core, so those moments and levels are left out. Their PAW files are pslibrary's, regenerated with an added f projector that was set by agreement with VASP.", "Holding 4f in the core leaves false steps in formation energy from one lanthanide to the next. In our tests against measurement, and relative to La₂O₃, the sesquioxides in plain r²SCAN are bound too weakly by 0.4 eV for each Pr, 0.25 for Nd and 0.1 for Sm, and too strongly by up to 0.1 for Tb to Er and 0.2 for Tm. Gd's and Lu's, with 4f in the valence, are 0.15 and 0.2 too weak on that scale. The steps are smaller in alloys. The energy above the hull mostly cancels these steps. A frozen 4f shell overstates the lanthanides' contraction. In our r²SCAN tests against measured cells, insulators' volumes were typically 2% too large with Pr or Nd and 1 to 2% too small with Dy to Tm, against 0.5% too large with Y, La or Lu. Tb's filled 4f level can really lie above the anions' bands, and narrow the gap greatly. Tb₂O₃'s measured optical gap is 3.8 eV (quoted by Gillen et al., arXiv:1208.0503), while in our test HSE06 gave 5.1 with Tb's 4f shell frozen.", "The gap in r²SCAN is usually too narrow, unless a real 4f level lies inside it."], "values": {"formation_energy_eV_per_atom": -3.054, "energy_above_hull_meV_per_atom": 12, "band_gap_eV": 4.95, "gap_is_direct": true, "least_direct_gap_eV": 4.95, "density_g_per_cm3": 6.49, "volume_Å3_per_atom": 13.84, "magnetic_order_without_4f_moments": "none", "dimensions_of_bonding": 3, "is_polar": false, "nearest_neighbours_Å": {"Dy–O": 2.29, "Tb–O": 2.3, "Na–O": 2.51}, "neighbours": {"Na1": "6 O (2 at 2.51 and 4 at 2.53 Å) [NaO₆ octahedron, angles 85 to 95°]", "Na2": "6 O (2 at 2.51 and 4 at 2.53 Å) [NaO₆ octahedron, angles 85 to 95°]", "Tb": "6 O at 2.30 Å [TbO₆ octahedron, angles 84 to 96°]", "Dy": "6 O at 2.29 Å [DyO₆ octahedron, angles 84 to 96°]", "O1": "2 Dy at 2.29 Å, 1 Tb at 2.30 Å and 3 Na (1 at 2.51 and 2 at 2.53 Å)", "O2": "2 Dy at 2.29 Å, 1 Tb at 2.30 Å and 3 Na (1 at 2.51 and 2 at 2.53 Å)"}, "shortest_distances_of_other_pairs_Å": {"Na–Dy": 3.38, "Na–Tb": 3.38, "Na–Na": 3.4, "Dy–Dy": 3.41, "Tb–Dy": 3.41}, "lowest_mixture_of_other_formulas": [{"formula": "NaDyO2", "space_group": "C2/c", "share_of_atoms": 0.667, "formation_energy_eV_per_atom": -3.075, "structure_is_from": "the Materials Project"}, {"formula": "NaTbO2", "space_group": "I4_1/amd", "share_of_atoms": 0.333, "formation_energy_eV_per_atom": -3.047, "structure_is_from": "the Materials Project"}], "energy_above_that_mixture_meV_per_atom": 12}, "structure": {"cell": {"a": 5.904, "b": 10.226, "c": 5.841, "beta": 109.69}, "sites": [["Na", "2a", 0, 0, 0], ["Na", "4g", 0, 0.3327, 0], ["Tb", "2d", 0, 0.5, 0.5], ["Dy", "4h", 0, 0.1667, 0.5], ["O", "4i", 0.2361, 0, 0.7134], ["O", "8j", 0.2386, 0.3325, 0.7132]], "relaxed_in": "r²SCAN", "before_relaxation": {"source": "a calculated one from the Alexandria database", "space_group": "C2/m", "cell": {"a": 5.952, "b": 10.309, "c": 5.928, "beta": 109.56}, "sites": [["Na", "2a", 0, 0, 0], ["Na", "4g", 0, 0.3328, 0], ["Tb", "2d", 0, 0.5, 0.5], ["Dy", "4h", 0, 0.1666, 0.5], ["O", "4i", 0.2357, 0, 0.7113], ["O", "8j", 0.2378, 0.3326, 0.7111]]}}, "notes_on_the_results": {"notes": ["Through its 6 O, each Na shares edges with 6 Na, 2 Tb and 4 Dy, and corners with 2 Tb and 4 Dy. Through its 6 O, Tb shares edges with 6 Na and 6 Dy, and corners with 6 Na. Through its 6 O, Dy shares edges with 6 Na, 3 Tb and 3 Dy, and corners with 6 Na.", "No moments survive from a start with parallel spins.", "The band gap is direct, at Γ."]}, "run_times": {"relaxation_and_ground_state": ["The learned potential PET-OMat, first guess at the structure, which DFT may not use (12 atoms): 9 s on 4 vCPUs (AMD EPYC).", "Our DFT code, r²SCAN single point, 2 runs (12 atoms): 18 s (4×4×4 k-mesh, spin-polarised) and 22 s (294 k-points) on 4 vCPUs (Intel Xeon).", "Our DFT code, r²SCAN relaxation (12 atoms, 4×4×4 k-mesh, 5 steps): 14 s on 4 vCPUs (Intel Xeon).", "Our DFT code, r²SCAN single point with band energies, 2 runs (12 atoms, 4×4×4 k-mesh): 14 s (bands at 35 k-points) and 17 s (bands at 94 k-points) on 4 vCPUs (Intel Xeon).", "Together these used 6.3 vCPU-minutes."]}}